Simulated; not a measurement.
{"formula": "Cr5MnRh6", "space_group": "Cmmm", "property": "Bader charges", "method": {"name": "r²SCAN, with Bader's analysis of the density", "program": "our DFT code", "known_error": "In our tests on over 100 crystals, our DFT code's and VASP's mean charges of an element differed by 0.01 e in the median, and by about 0.3 e at most, in perchlorates, where our DFT code's match a calculation with all the electrons."}, "notes": ["A Bader charge is not an oxidation state: in a salt it's usually smaller, and in an alloy it also counts how the atoms share the space.", "Our own script averages the atoms' charges, and gives any maximum of the density on a bond between two like atoms of a non-metal or metalloid to those atoms.", "Electrons between the atoms, as in an electride, count as an atom's unless the density has a maximum there.", "The remaining notes are on the crystal's structure and ground state.", "r²SCAN can give a metal moments that are too large, or that the real one lacks, and can choose the wrong order.", "r²SCAN's large moments on Cr made several metals' volumes over 5% too large in our tests."], "structure": {"cell": {"a": 3.858, "b": 11.594, "c": 7.306}, "sites": [["Cr", "2a", 0, 0, 0], ["Cr", "4i", 0, 0.3323, 0], ["Cr", "4j", 0, 0.333, 0.5], ["Mn", "2d", 0, 0, 0.5], ["Rh", "4l", 0, 0.5, 0.2488], ["Rh", "8n", 0, 0.1664, 0.2496]], "relaxed_in": "r²SCAN", "starting_structure": "a calculated one from the Alexandria database"}, "values": {"mean_charges_e": {"Cr": 0.82, "Mn": 0.69, "Rh": -0.8}, "mean_basin_volumes_Å3": {"Cr": 10.4, "Mn": 10.7, "Rh": 16.8}}, "ground_state": {"method": "r²SCAN", "program": "our DFT code", "energy_above_hull_meV_per_atom": 0, "magnetic_order": "antiferromagnetic"}, "run_times": {"this_property": ["Our DFT code, r²SCAN single point with Bader charges (24 atoms, 270 k-points, spin-polarised): 76 s on 16 vCPUs (AMD EPYC)."]}}